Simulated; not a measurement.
{"material": "NiAl", "structure_type": "CsCl type", "space_group": "Pm-3m (221)", "method": "Plane-wave PAW DFT, on a perfect, fully ordered crystal. r²SCAN, PBEsol and RPBE each relaxed it at 0 K within its space group, and searched its primitive cell for a lower electronic or magnetic state. Each keeps its own lattice. The main method is r²SCAN, whose lattice and moments any further method takes, with no such search. Spin–orbit coupling is left out unless it's named. The linearised Boltzmann equation was solved with harmonic phonons and their couplings from density-functional perturbation theory. It leaves out thermal expansion, anharmonicity, defects, and scattering by other electrons or by spins. A mean resistivity is that of the mean conductivity. A mean free path is the Fermi surface's ρλ over the resistivity, unless it's weighted by the current.", "lab_check": "This method missed its lab check. At room temperature the main method differed from the measured phonon-limited resistivities of 10 compounds by a factor of 1.6 on average (7 too low). Studies of one compound can differ by 70%. It differed from 16 less certain values, most of which include defects' resistance, by a factor of 1.9 on average (15 too low).", "conventional_cell_by_method": {"r²SCAN": {"a_A": 2.8638}, "PBEsol": {"a_A": 2.8621}, "RPBE": {"a_A": 2.9167}}, "primitive_cell_in_r²SCAN": {"vectors_A": [[2.8638, 0.0, 0.0], [0.0, 2.8638, 0.0], [0.0, 0.0, 2.8638]], "fractional_sites": [["Ni", 0.0, 0.0, 0.0], ["Al", 0.5, 0.5, 0.5]]}, "by_method": {"r²SCAN": {"resistivity_uohm_cm": {"295 K": 5.29, "373 K": 6.91, "673 K": 12.9}, "at_295_K": {"mean_free_path_nm": 13.8, "current_weighted_mean_free_path_nm": 19.7}, "on_the_0_K_Fermi_surface": {"electron_phonon_coupling": 0.269, "transport_coupling": 0.314, "log_mean_phonon_meV": 20.2, "squared_plasma_energy_eV2": 53.2}}, "PBEsol": {"resistivity_uohm_cm": {"295 K": 5.34, "373 K": 6.97, "673 K": 13.0}, "at_295_K": {"mean_free_path_nm": 13.6, "current_weighted_mean_free_path_nm": 19.2}, "on_the_0_K_Fermi_surface": {"electron_phonon_coupling": 0.267, "transport_coupling": 0.31, "log_mean_phonon_meV": 19.7, "squared_plasma_energy_eV2": 52.3}}, "RPBE": {"resistivity_uohm_cm": {"295 K": 6.0, "373 K": 7.8, "673 K": 14.4}, "at_295_K": {"mean_free_path_nm": 12.5, "current_weighted_mean_free_path_nm": 17.5}, "on_the_0_K_Fermi_surface": {"electron_phonon_coupling": 0.276, "transport_coupling": 0.317, "log_mean_phonon_meV": 18.6, "squared_plasma_energy_eV2": 48.7}}}, "mean_resistivity_at_295_K": {"range_across_methods_as_percent_of_their_mean": 13.0, "over_copper's_in_the_same_functional": {"r²SCAN": 3.19, "PBEsol": 3.29, "RPBE": 3.21}}, "convergence_in_r²SCAN_at_295_K": {"meshes": {"electrons": [20, 20, 20], "phonons": [5, 5, 5], "scattering": [20, 20, 20]}, "compared_with": {"electrons": [28, 28, 28], "phonons": [7, 7, 7], "scattering": [28, 28, 28]}, "largest_change_of_the_resistivity_along_an_axis_percent": 0.1}, "run_times": ["r²SCAN relaxation of the crystal, with a search for lower electronic states, in the DFT code (2 atoms): 15 s on 16 vCPUs (AMD EPYC).", "PBEsol relaxation of the crystal, with a search for lower electronic states, in the DFT code (2 atoms): 10 s on 32 vCPUs (AMD EPYC).", "RPBE relaxation of the crystal, with a search for lower electronic states, in the DFT code (2 atoms): 13 s on 32 vCPUs (AMD EPYC).", "r²SCAN phonons and phonon-limited resistivity, in the DFT code, 3 runs (2 atoms): 125 to 569 s each on 32 vCPUs (AMD EPYC).", "PBEsol phonons and phonon-limited resistivity, in the DFT code, 2 runs (2 atoms): 65 to 67 s each on 32 vCPUs (AMD EPYC).", "RPBE phonons and phonon-limited resistivity, in the DFT code, 2 runs (2 atoms): 66 to 74 s each on 32 vCPUs (AMD EPYC)."]}